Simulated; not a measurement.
{"formula": "SrZnSi2", "space_group": "Pnma", "property": "plasma frequency and Fermi velocity", "method": {"name": "r²SCAN", "program": "The DFT code and BoltzTraP2 26.3.1", "known_error": "In our tests on 28 metals, its plasma frequencies missed the measured ones by 13% in the median and were mostly too high, most of all in the magnets Fe and FeSn, at 1.7 and 2.6 times the measured."}, "notes": ["BoltzTraP2 interpolated the bands from 7378 irreducible k-points. The sums over the Fermi surface are at 300 K, without spin–orbit coupling. The plasma frequency is Drude's, unscreened. All electrons are taken to have one mean free path λ, which isn't calculated. Correlations that make electrons heavier are left out."], "structure": {"cell": {"a": 14.127, "b": 4.278, "c": 10.859}, "sites": [["Sr", "4c", 0.055, 0.25, 0.2471], ["Sr", "4c", 0.3011, 0.25, 0.0122], ["Zn", "4c", 0.0559, 0.25, 0.9438], ["Zn", "4c", 0.3005, 0.25, 0.3093], ["Si", "4c", 0.0318, 0.25, 0.5318], ["Si", "4c", 0.1109, 0.25, 0.7207], ["Si", "4c", 0.2827, 0.25, 0.7191], ["Si", "4c", 0.3702, 0.25, 0.5262]], "relaxed_in": "r²SCAN", "starting_structure": "a calculated one from the Alexandria database"}, "values": {"plasma_frequency_eV": 1.57, "rms_fermi_velocity_1e5_m_per_s": 4.02, "resistivity_times_mean_free_path_1e-16_ohm_m2": 91.9, "lowest_plasma_frequency_eV": 1.05, "highest_plasma_frequency_eV": 2.25, "resistivity_times_mean_free_path_along_best_axis_1e-16_ohm_m2": 51.7, "resistivity_times_mean_free_path_along_worst_axis_1e-16_ohm_m2": 151}, "ground_state": {"method": "r²SCAN", "program": "dft", "energy_above_hull_meV_per_atom": 50, "magnetic_order": "none"}, "notes_on_the_results": {"notes": ["The plasma frequency is 2.25 eV along b, 1.10 along c and 1.05 along a, with a root mean square of 1.57. On their own k-mesh, these sums have 0.12 states per eV and atom at the Fermi level.", "The resistivity times λ is 51.7 × 10⁻¹⁶ Ω m² along b, 150 along c and 151 along a, with a harmonic mean of 91.9."]}, "run_times": {"this_property": ["r²SCAN single point with band energies, 22 runs (32 atoms, 72 k-points): from 36 s (bands at 69 k-points) to 5.8 min (bands at 922 k-points) on 16 vCPUs, summing to 77 min.", "BoltzTraP2, band interpolation and Boltzmann transport, 6 runs (32 atoms): from 2 s (12 bands, 168 irreducible k-points) to 57 s (12 bands, 2,709 irreducible k-points) on 4 vCPUs, summing to 76 s.", "BoltzTraP2, band interpolation and Boltzmann transport (32 atoms, 12 bands, 7,378 irreducible k-points): 2.9 min on 32 vCPUs (Intel Xeon).", "Together these used 22 vCPU-hours."]}}